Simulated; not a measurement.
{"formula": "Sr2CuInO3S", "space_group": "P4/nmm", "property": "Seebeck coefficient against doping and temperature", "of": {"carriers": "electrons"}, "method": {"name": "Boltzmann equation at a constant relaxation time, on r²SCAN's bands with spin–orbit coupling", "program": "The DFT code and BoltzTraP2 26.3.1", "known_error": "In our only tests with gaps over 1 eV in r²SCAN, on three oxides and TiCoSb, whose gaps reach 2.2 eV, it fell short of all 14 measured coefficients, typically by a third. Our checks add no k-points between the lines that a note describes, so a value can occasionally be off by several times what they show, above all where many bands cross near an edge, as in a supercell."}, "notes": ["Each mass is that of one parabolic band with as many electrons and the same conductivity or Seebeck coefficient.", "The values without an axis are for grains of all orientations side by side.", "While one sign of carrier conducts, the coefficient depends on how the relaxation time changes with energy, and not on its length. The second set of values has scattering in proportion to the density of states, which in doped crystals missed measurements by more, nearly always falling short, and sometimes had the wrong sign.", "The highest power factor is sought among the dopings of 10¹⁷ to 10²¹ per cm³ that give the coefficient the carriers' own sign, and leave the Fermi level within 0.5 eV of the gap.", "Doping only moves the Fermi level in the static crystal's bands, which is crude at 10²¹ per cm³. Phonon drag and polarons are left out, and whether the crystal can be so doped or so heated isn't calculated.", "The remaining notes are on the crystal's structure and ground state.", "r²SCAN puts Cu's and Ag's filled d levels too high, so such a compound's gap is typically 0.8 to 1.5 eV too narrow, and can close."], "caution": "Some of these results are doubtful; see the notes after them.", "structure": {"origin_choice": 2, "cell": {"a": 4.09, "c": 15.518}, "sites": [["Sr", "2c", 0.25, 0.25, 0.1767], ["Sr", "2c", 0.25, 0.25, 0.4132], ["Cu", "2a", 0.75, 0.25, 0], ["In", "2c", 0.25, 0.25, 0.6998], ["O", "2c", 0.25, 0.25, 0.5651], ["O", "4f", 0.75, 0.25, 0.276], ["S", "2c", 0.25, 0.25, 0.9158]], "relaxed_in": "r²SCAN", "starting_structure": "a calculated one from the Materials Cloud three-dimensional crystals database, as copied in the data set Massive Atomic Diversity"}, "values": {"net_doping_per_cm3": [1e+18, 1e+19, 1e+20, 1e+21], "seebeck_coefficient_microvolt_per_K": {"300 K": [-326, -146, -39, null], "600 K": [-416, -225, -75, null], "900 K": [-468, -274, -105, null]}, "seebeck_coefficient_with_scattering_by_density_of_states_microvolt_per_K": {"300 K": [-278, -106, -15, null], "600 K": [-364, -175, -42, null], "900 K": [-415, -222, -68, null]}, "seebeck_coefficient_by_axis_microvolt_per_K": {"a": {"300 K": [-327, -147, -45, null], "600 K": [-421, -230, -83, null], "900 K": [-476, -283, -115, null]}, "c": {"300 K": [-322, -142, -18, null], "600 K": [-404, -211, -39, null], "900 K": [-443, -247, -60, null]}}, "conductivity_over_relaxation_time_1e18_per_ohm_m_s": {"300 K": [0.1, 0.99, 8.1, null], "600 K": [0.095, 0.93, 7.8, null], "900 K": [0.088, 0.86, 7.4, null]}, "conductivity_over_relaxation_time_by_axis_1e18_per_ohm_m_s": {"a": {"300 K": [0.11, 1.1, 9.5, null], "600 K": [0.11, 1.0, 9.4, null], "900 K": [0.1, 0.99, 9.2, null]}, "c": {"300 K": [0.083, 0.8, 5.2, null], "600 K": [0.074, 0.71, 4.6, null], "900 K": [0.063, 0.6, 4.0, null]}}, "undoped_seebeck_coefficient_microvolt_per_K": {"600 K": -716, "900 K": -490}, "undoped_seebeck_coefficient_with_scattering_by_density_of_states_microvolt_per_K": {"600 K": -982, "900 K": -659}, "undoped_seebeck_coefficient_by_axis_microvolt_per_K": {"a": {"600 K": -624, "900 K": -436}, "c": {"600 K": -1040, "900 K": -701}}, "undoped_conductivity_over_relaxation_time_1e18_per_ohm_m_s": {"600 K": 6.8e-05, "900 K": 0.0051}, "undoped_conductivity_over_relaxation_time_by_axis_1e18_per_ohm_m_s": {"a": {"600 K": 7.9e-05, "900 K": 0.0061}, "c": {"600 K": 4.6e-05, "900 K": 0.0032}}, "undoped_carriers_of_each_sign_per_cm3": {"600 K": 620000000000000.0, "900 K": 5e+16}, "fermi_level_above_the_conduction_band_bottom_eV": {"300 K": [-0.03, 0.05, 0.26, null], "600 K": [-0.12, 0.01, 0.25, null], "900 K": [-0.23, -0.04, 0.23, null]}, "conductivity_mass_in_electron_masses": {"300 K": [0.28, 0.29, 0.35, null], "600 K": [0.3, 0.3, 0.36, null], "900 K": [0.32, 0.33, 0.38, null]}, "seebeck_mass_in_electron_masses": {"300 K": [0.27, 0.27, 0.28, null], "600 K": [0.27, 0.28, 0.28, null], "900 K": [0.28, 0.28, 0.28, null]}, "highest_power_factor_over_relaxation_time_1e10_W_per_m_K2_s": {"300 K": 2.1, "600 K": 5.5, "900 K": 9.1}, "doping_at_that_power_factor_per_cm3": {"300 K": 1e+19, "600 K": 3e+19, "900 K": 5e+19}, "seebeck_coefficient_at_that_power_factor_microvolt_per_K": {"300 K": -133, "600 K": -143, "900 K": -153}, "gap_of_these_bands_eV": 1.18}, "ground_state": {"method": "r²SCAN", "program": "dft", "energy_above_hull_meV_per_atom": 68, "magnetic_order": "none"}, "notes_on_the_results": {"notes": ["The bands have a gap of 1.18 eV, against a gap of 1.20 eV without spin–orbit coupling.", "The sums count the calculated bands' states within 1.2 eV of the band edges, with BoltzTraP2's limit on the Fermi function's argument (fd._FD_XMAX) set to 60. For the second set, our script finds the mean squared velocity at each energy in bins of 0.005 meV, on up to eight randomly shifted k-meshes.", "BoltzTraP2 interpolated the bands from 160 k-points that symmetry leaves distinct, and misses further points near the edges by about 1 meV. The crystal's lattice planes lie up to 15.5 Å apart, so each k-point near a band edge was put on a line of 12 across the zone, at right angles to those planes. As a check, the sums were repeated with lines of half as many, and with a Fourier series that is smoother from one line to the next, each time with other random shifts. That changes the given tables of Seebeck coefficients and conductivities by 1% or less, with a coefficient's size taken as at least 86 μV/K and at most 500.", "The undoped values hang on the gap, and the coefficient above all on the assumption that electrons and holes have the same relaxation time. At 600 and 900 K they hold only for a perfect crystal, since a real one's defects can outnumber so few carriers. At 300 K so few carriers cross the gap that they aren't given.", "A null Seebeck coefficient at one doping is where the Fermi level would lie over 0.5 eV beyond the gap, which wasn't calculated."]}, "run_times": {"this_property": ["r²SCAN+SOC single point with band energies, 3 runs (16 atoms, 32 k-points): from 13 s (bands at 10 k-points) to 34 s (bands at 62 k-points) on 16 vCPUs (AMD EPYC), summing to 66 s.", "r²SCAN+SOC single point with band energies (16 atoms, 32 k-points, bands at 88 k-points): 3.7 min on 4 vCPUs (Intel Xeon).", "BoltzTraP2, band interpolation and Boltzmann transport, 3 runs (16 atoms, 6 bands): from 4 s (103 irreducible k-points) to 6 s (160 irreducible k-points) on 4 vCPUs (AMD EPYC), summing to 14 s.", "Together these used 33 vCPU-minutes."]}}